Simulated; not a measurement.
{"material": "Ge/Si₀.₁₅₆₂₅Ge₀.₈₄₃₇₅ on Si(001)", "family": "junctions of silicon, germanium and tin", "design": {"substrate": "Si", "face": "001", "first": "Ge", "second": "Si0.15625Ge0.84375"}, "junction": "Ge/Si₀.₁₅₆₂₅Ge₀.₈₄₃₇₅ on Si(001)", "substrate": "Si", "face": "001", "method": "VASP. Each layer is strained to the substrate's lattice and relaxed in r²SCAN+rVV10. Its band edges are HSE06's, plus the shift that spin–orbit coupling gives the valence edge in r²SCAN. A superlattice of the two, relaxed in r²SCAN, lines them up. An alloy's conduction edge is the centre of its lowest unfolded valley. Its valence edge comes from the centre of its cell's three top levels, split again by the standard three-band formula, with its parents' calculated splitting under this strain and the cell's own strength of spin–orbit coupling.", "check_against_measurements": {"summary": "Against 19 measured junctions on (001), the barrier for holes missed by 0.10 eV on average, which passed narrowly. Most were measured by only one laboratory each, 17 have pure silicon as one side, and only three differ in tin, by up to 10%. The four barriers for electrons all join silicon to alloys with at most 35% germanium, so those in germanium-rich or tin alloys are unchecked, as are junctions of germanium with its tin alloys, the (110) face and the gaps.", "properties": {"barrier for holes": {"bar": "met", "least_change_taken_as_resolved": "0.2 eV"}, "barrier for electrons": {"bar": "missed, with only four measured junctions against the six needed, though those were 0.05 eV off on average", "least_change_taken_as_resolved": "0.2 eV"}}}, "limits": "The atoms are at rest and the interfaces abrupt. Each layer is taken as coherent and uniform, whether or not it could be grown so. This method's gaps are mostly too small, by up to about 0.3 eV in cubic III–V compounds, 0.5 in cubic II–VI ones and 0.9 in ZnO, so it can close a narrow gap that is really open. Against the centre of the top levels in cells of 256 atoms, in r²SCAN without spin–orbit coupling, an alloy's valence edge was mostly within 0.04 eV, but up to 0.12 too low in alloys of very unlike anions, whose highest, partly localised level lay up to 0.18 above it. The small cell also mixes the valleys, so the conduction edge can lie 0.3 eV above the cell's lowest level, and is then uncertain by about 0.1.", "definition": "A barrier is the step in energy that a carrier meets in passing from the first layer into the second, as the mean of the superlattice's two interfaces. For electrons it is the second layer's conduction edge less the first's, and for holes the first layer's valence edge less the second's.", "barriers_eV": {"HSE06": {"electrons": -0.079, "holes": 0.163}, "HSE06 with spin–orbit coupling": {"electrons": -0.079, "holes": 0.176}}, "alignment_as_calculated": "of type II, with electrons in the second layer and holes in the first, whose edges lie 0.38 eV apart, though its smaller barrier is near enough to zero for the method's error to change the type", "first_layer": {"material": "Ge", "cell": "four atoms", "unstrained_a_by_Vegards_law_A": 5.65, "mean_strain_in_plane_percent": -3.86, "strain_along_growth_axis_percent": 2.84, "mean_tensile_stress_in_plane_GPa": -6.5, "mean_bond_lengths_A": {"Ge–Ge": 2.408}, "band_gap_eV": {"HSE06": 0.553, "HSE06 with spin–orbit coupling": 0.455}, "HSE06_valleys_above_conduction_edge_eV": {"Δ": [-0.0, -0.0, 0.68], "L": [0.13, 0.13, 0.13, 0.13], "X": [0.23, 0.23, 0.83], "Γ": [0.62]}, "r2SCAN_splitting_of_top_two_valence_bands_eV": 0.162, "structure_before_relaxing": {"cell_A": [[3.841, 0.0, 0.0], [0.0, 3.841, 0.0], [0.0, 0.0, 5.863]], "symbols": ["Ge", "Ge", "Ge", "Ge"], "positions_A": [[0.0, 0.0, 0.733], [1.92, 0.0, 2.199], [1.92, 1.92, 3.664], [0.0, 1.92, 5.13]]}, "structure_after_relaxing": {"cell_A": [[3.841, 0.0, 0.0], [0.0, 3.841, 0.0], [0.0, 0.0, 5.81]], "symbols": ["Ge", "Ge", "Ge", "Ge"], "positions_A": [[0.0, -0.0, 0.726], [1.92, 0.0, 2.179], [1.92, 1.92, 3.632], [-0.0, 1.92, 5.084]]}}, "second_layer": {"material": "Si0.15625Ge0.84375", "cell": "one special quasirandom structure of 32 atoms", "unstrained_a_by_Vegards_law_A": 5.616, "mean_strain_in_plane_percent": -3.28, "strain_along_growth_axis_percent": 2.27, "mean_tensile_stress_in_plane_GPa": -5.4, "mean_bond_lengths_A": {"Ge–Ge": 2.41, "Si–Ge": 2.371, "Si–Si": 2.335}, "band_gap_eV": {"HSE06": 0.638, "HSE06 with spin–orbit coupling": 0.552}, "HSE06_valleys_above_conduction_edge_eV": {"Δ": [0.0, 0.0, 0.52], "X": [0.15, 0.15, 0.64], "L": [0.25, 0.28, 0.27, 0.28], "Γ": [1.01]}, "splitting_of_top_two_valence_bands_from_its_parents_under_this_strain_eV": 0.139, "small_cells_own_highest_level_above_the_valence_edge_eV": 0.002, "structure_before_relaxing": {"cell_A": [[7.682, 0.0, 0.0], [0.0, 7.682, 0.0], [0.0, 0.0, 11.589]], "symbols": ["Si", "Ge", "Ge", "Ge", "Si", "Ge", "Ge", "Ge", "Ge", "Ge", "Ge", "Ge", "Si", "Ge", "Ge", "Ge", "Ge", "Ge", "Si", "Si", "Ge", "Ge", "Ge", "Ge", "Ge", "Ge", "Ge", "Ge", "Ge", "Ge", "Ge", "Ge"], "positions_A": [[0.0, 0.0, 0.724], [1.92, 0.0, 2.173], [1.92, 1.92, 3.622], [0.0, 1.92, 5.07], [0.0, 0.0, 6.519], [1.92, 0.0, 7.968], [1.92, 1.92, 9.416], [0.0, 1.92, 10.865], [0.0, 3.841, 0.724], [1.92, 3.841, 2.173], [1.92, 5.762, 3.622], [0.0, 5.762, 5.07], [0.0, 3.841, 6.519], [1.92, 3.841, 7.968], [1.92, 5.762, 9.416], [0.0, 5.762, 10.865], [3.841, 0.0, 0.724], [5.762, 0.0, 2.173], [5.762, 1.92, 3.622], [3.841, 1.92, 5.07], [3.841, 0.0, 6.519], [5.762, 0.0, 7.968], [5.762, 1.92, 9.416], [3.841, 1.92, 10.865], [3.841, 3.841, 0.724], [5.762, 3.841, 2.173], [5.762, 5.762, 3.622], [3.841, 5.762, 5.07], [3.841, 3.841, 6.519], [5.762, 3.841, 7.968], [5.762, 5.762, 9.416], [3.841, 5.762, 10.865]]}, "structure_after_relaxing": {"cell_A": [[7.682, 0.0, 0.0], [0.0, 7.682, 0.0], [0.0, 0.0, 11.487]], "symbols": ["Si", "Ge", "Ge", "Ge", "Si", "Ge", "Ge", "Ge", "Ge", "Ge", "Ge", "Ge", "Si", "Ge", "Ge", "Ge", "Ge", "Ge", "Si", "Si", "Ge", "Ge", "Ge", "Ge", "Ge", "Ge", "Ge", "Ge", "Ge", "Ge", "Ge", "Ge"], "positions_A": [[-0.006, 0.009, 0.728], [1.891, 0.005, 2.142], [1.933, 1.916, 3.617], [-0.028, 1.92, 5.049], [-0.003, 0.005, 6.457], [1.899, 0.008, 7.864], [1.91, 1.917, 9.328], [-0.0, 1.894, 10.79], [-0.005, 3.833, 0.728], [1.918, 3.837, 2.166], [1.907, 5.767, 3.595], [-0.0, 5.762, 5.073], [-0.003, 3.836, 6.456], [1.895, 3.833, 7.869], [1.914, 5.765, 9.322], [-0.005, 5.789, 10.796], [3.845, 0.003, 0.726], [5.79, 0.032, 2.166], [5.75, 1.915, 3.617], [3.865, 1.915, 4.995], [3.845, 0.031, 6.433], [5.784, 0.004, 7.87], [5.773, 1.917, 9.327], [3.841, 1.921, 10.758], [3.846, 3.838, 0.726], [5.764, 3.809, 2.19], [5.775, 5.766, 3.594], [3.841, 5.766, 5.018], [3.845, 3.809, 6.431], [5.789, 3.837, 7.875], [5.769, 5.765, 9.321], [3.846, 5.761, 10.763]]}}, "superlattice_before_relaxing": {"cell_A": [[7.682, 0.0, 0.0], [0.0, 7.682, 0.0], [0.0, 0.0, 34.662]], "symbols": ["Ge", "Ge", "Ge", "Ge", "Ge", "Ge", "Ge", "Ge", "Ge", "Ge", "Ge", "Ge", "Ge", "Ge", "Ge", "Ge", "Ge", "Ge", "Ge", "Ge", "Ge", "Ge", "Ge", "Ge", "Ge", "Ge", "Ge", "Ge", "Ge", "Ge", "Ge", "Ge", "Ge", "Ge", "Ge", "Ge", "Ge", "Ge", "Ge", "Ge", "Ge", "Ge", "Ge", "Ge", "Ge", "Ge", "Ge", "Ge", "Si", "Ge", "Ge", "Ge", "Si", "Ge", "Ge", "Ge", "Ge", "Ge", "Ge", "Ge", "Si", "Ge", "Ge", "Ge", "Ge", "Ge", "Si", "Si", "Ge", "Ge", "Ge", "Ge", "Ge", "Ge", "Ge", "Ge", "Ge", "Ge", "Ge", "Ge", "Si", "Ge", "Ge", "Ge", "Ge", "Ge", "Ge", "Ge", "Ge", "Ge", "Si", "Si", "Ge", "Ge", "Ge", "Ge"], "positions_A": [[0.0, 0.0, 0.726], [1.92, 0.0, 2.179], [1.92, 1.92, 3.632], [0.0, 1.92, 5.084], [0.0, 0.0, 6.537], [1.92, 0.0, 7.989], [1.92, 1.92, 9.442], [0.0, 1.92, 10.895], [0.0, 0.0, 12.347], [1.92, 0.0, 13.8], [1.92, 1.92, 15.252], [0.0, 1.92, 16.705], [0.0, 3.841, 0.726], [1.92, 3.841, 2.179], [1.92, 5.762, 3.632], [0.0, 5.762, 5.084], [0.0, 3.841, 6.537], [1.92, 3.841, 7.989], [1.92, 5.762, 9.442], [0.0, 5.762, 10.895], [0.0, 3.841, 12.347], [1.92, 3.841, 13.8], [1.92, 5.762, 15.252], [0.0, 5.762, 16.705], [3.841, 0.0, 0.726], [5.762, 0.0, 2.179], [5.762, 1.92, 3.632], [3.841, 1.92, 5.084], [3.841, 0.0, 6.537], [5.762, 0.0, 7.989], [5.762, 1.92, 9.442], [3.841, 1.92, 10.895], [3.841, 0.0, 12.347], [5.762, 0.0, 13.8], [5.762, 1.92, 15.252], [3.841, 1.92, 16.705], [3.841, 3.841, 0.726], [5.762, 3.841, 2.179], [5.762, 5.762, 3.632], [3.841, 5.762, 5.084], [3.841, 3.841, 6.537], [5.762, 3.841, 7.989], [5.762, 5.762, 9.442], [3.841, 5.762, 10.895], [3.841, 3.841, 12.347], [5.762, 3.841, 13.8], [5.762, 5.762, 15.252], [3.841, 5.762, 16.705], [7.676, 0.009, 18.16], [1.891, 0.005, 19.573], [1.933, 1.916, 21.048], [7.654, 1.92, 22.481], [7.679, 0.005, 23.889], [1.899, 0.008, 25.296], [1.91, 1.917, 26.759], [7.682, 1.894, 28.221], [7.677, 3.833, 18.159], [1.918, 3.837, 19.597], [1.907, 5.767, 21.026], [7.682, 5.762, 22.505], [7.679, 3.836, 23.887], [1.895, 3.833, 25.301], [1.914, 5.765, 26.753], [7.677, 5.789, 28.228], [3.845, 0.003, 18.157], [5.79, 0.032, 19.597], [5.75, 1.915, 21.048], [3.865, 1.915, 22.426], [3.845, 0.031, 23.864], [5.784, 0.004, 25.301], [5.773, 1.917, 26.758], [3.841, 1.921, 28.189], [3.846, 3.838, 18.157], [5.764, 3.809, 19.621], [5.775, 5.766, 21.026], [3.841, 5.766, 22.449], [3.845, 3.809, 23.862], [5.789, 3.837, 25.306], [5.769, 5.765, 26.752], [3.846, 5.761, 28.195], [7.676, 0.009, 29.647], [1.891, 0.005, 31.06], [1.933, 1.916, 32.535], [7.654, 1.92, 33.968], [7.677, 3.833, 29.646], [1.918, 3.837, 31.084], [1.907, 5.767, 32.513], [7.682, 5.762, 33.992], [3.845, 0.003, 29.644], [5.79, 0.032, 31.084], [5.75, 1.915, 32.535], [3.865, 1.915, 33.913], [3.846, 3.838, 29.644], [5.764, 3.809, 31.108], [5.775, 5.766, 32.513], [3.841, 5.766, 33.936]]}, "superlattice_after_relaxing": {"cell_A": [[7.682, 0.0, 0.0], [0.0, 7.682, 0.0], [0.0, 0.0, 34.662]], "symbols": ["Ge", "Ge", "Ge", "Ge", "Ge", "Ge", "Ge", "Ge", "Ge", "Ge", "Ge", "Ge", "Ge", "Ge", "Ge", "Ge", "Ge", "Ge", "Ge", "Ge", "Ge", "Ge", "Ge", "Ge", "Ge", "Ge", "Ge", "Ge", "Ge", "Ge", "Ge", "Ge", "Ge", "Ge", "Ge", "Ge", "Ge", "Ge", "Ge", "Ge", "Ge", "Ge", "Ge", "Ge", "Ge", "Ge", "Ge", "Ge", "Si", "Ge", "Ge", "Ge", "Si", "Ge", "Ge", "Ge", "Ge", "Ge", "Ge", "Ge", "Si", "Ge", "Ge", "Ge", "Ge", "Ge", "Si", "Si", "Ge", "Ge", "Ge", "Ge", "Ge", "Ge", "Ge", "Ge", "Ge", "Ge", "Ge", "Ge", "Si", "Ge", "Ge", "Ge", "Ge", "Ge", "Ge", "Ge", "Ge", "Ge", "Si", "Si", "Ge", "Ge", "Ge", "Ge"], "positions_A": [[-0.004, 0.008, 0.742], [1.929, 0.011, 2.177], [1.923, 1.921, 3.638], [0.0, 1.921, 5.087], [0.001, -0.002, 6.537], [1.92, -0.0, 7.993], [1.921, 1.921, 9.446], [0.001, 1.921, 10.899], [0.001, -0.001, 12.35], [1.92, -0.003, 13.805], [1.917, 1.916, 15.258], [-0.001, 1.894, 16.716], [-0.004, 3.833, 0.74], [1.931, 3.83, 2.173], [1.926, 5.761, 3.621], [0.002, 5.761, 5.078], [0.001, 3.843, 6.538], [1.92, 3.842, 7.993], [1.921, 5.761, 9.446], [0.001, 5.761, 10.898], [0.001, 3.842, 12.352], [1.917, 3.844, 13.812], [1.914, 5.766, 15.271], [-0.007, 5.789, 16.736], [3.846, 0.032, 0.714], [5.754, 0.005, 2.186], [5.76, 1.921, 3.639], [3.841, 1.921, 5.091], [3.841, -0.001, 6.541], [5.762, -0.001, 7.992], [5.762, 1.921, 9.446], [3.84, 1.922, 10.901], [3.84, -0.001, 12.351], [5.762, -0.001, 13.802], [5.765, 1.916, 15.255], [3.842, 1.919, 16.701], [3.846, 3.809, 0.703], [5.752, 3.836, 2.181], [5.756, 5.761, 3.63], [3.84, 5.761, 5.086], [3.841, 3.842, 6.541], [5.762, 3.842, 7.992], [5.762, 5.761, 9.446], [3.841, 5.76, 10.899], [3.84, 3.842, 12.358], [5.765, 3.842, 13.809], [5.767, 5.766, 15.26], [3.847, 5.763, 16.711], [7.675, 0.012, 18.149], [1.886, 0.007, 19.567], [1.932, 1.915, 21.046], [7.654, 1.92, 22.477], [7.679, 0.005, 23.884], [1.898, 0.007, 25.29], [1.908, 1.917, 26.754], [7.681, 1.893, 28.221], [7.675, 3.831, 18.152], [1.917, 3.835, 19.593], [1.904, 5.768, 21.021], [7.681, 5.762, 22.501], [7.679, 3.836, 23.883], [1.894, 3.833, 25.295], [1.912, 5.765, 26.748], [7.677, 5.789, 28.226], [3.846, 0.005, 18.158], [5.793, 0.033, 19.592], [5.75, 1.914, 21.046], [3.865, 1.916, 22.422], [3.845, 0.032, 23.858], [5.785, 0.004, 25.295], [5.774, 1.917, 26.753], [3.841, 1.92, 28.183], [3.847, 3.837, 18.156], [5.764, 3.807, 19.619], [5.777, 5.767, 21.021], [3.841, 5.765, 22.443], [3.845, 3.809, 23.858], [5.789, 3.837, 25.3], [5.77, 5.765, 26.747], [3.845, 5.761, 28.188], [7.676, 0.008, 29.648], [1.896, 0.007, 31.057], [1.945, 1.914, 32.535], [7.654, 1.919, 33.938], [7.676, 3.834, 29.649], [1.924, 3.835, 31.083], [1.916, 5.768, 32.51], [7.681, 5.762, 33.965], [3.845, 0.003, 29.637], [5.785, 0.033, 31.081], [5.737, 1.913, 32.534], [3.866, 1.913, 33.93], [3.846, 3.837, 29.638], [5.757, 3.807, 31.107], [5.766, 5.767, 32.509], [3.842, 5.768, 33.951]]}, "run_times": ["r²SCAN+rVV10 relaxation of a strained layer in VASP, 2 runs (4 to 32 atoms): 154 to 1,650 s each on 16 vCPUs (AMD EPYC, Intel Xeon).", "r²SCAN and HSE06 levels of a strained layer in VASP, 2 runs (4 to 32 atoms): 197 to 3,094 s each on 16 vCPUs (AMD EPYC, Intel Xeon).", "r²SCAN levels of a strained layer, without and with spin–orbit coupling, in VASP, 2 runs (4 to 32 atoms): 65 to 943 s each on 16 vCPUs (AMD EPYC, Intel Xeon).", "r²SCAN relaxation of the superlattice in VASP (96 atoms): 1,242 s on 60 vCPUs (AMD EPYC)."]}